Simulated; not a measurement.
{"formula": "Sc2NiIrGa4", "space_group": "Amm2", "property": "Bader charges", "method": {"name": "r²SCAN, with Bader's analysis of the density", "program": "our DFT code", "known_error": "In our tests on over 100 crystals, our DFT code's and VASP's mean charges of an element differed by 0.01 e in the median, and by about 0.3 e at most, in perchlorates, where our DFT code's match a calculation with all the electrons."}, "notes": ["Sites are numbered by element in the order of the structure's list, and are given only where an element's atoms differ by 0.05 e or more.", "A Bader charge is not an oxidation state: in a salt it's usually smaller, and in an alloy it also counts how the atoms share the space.", "Our own script averages the atoms' charges, and gives any maximum of the density on a bond between two like atoms of a non-metal or metalloid to those atoms.", "Electrons between the atoms, as in an electride, count as an atom's unless the density has a maximum there.", "The values leave out spin–orbit coupling."], "values": {"mean_charges_e": {"Sc": 1.6, "Ni": -0.91, "Ir": -1.77, "Ga": -0.13}, "charges_of_unlike_sites_e": {"Sc1": 1.56, "Sc2": 1.63, "Ga1": -0.2, "Ga2": -0.05}, "mean_basin_volumes_Å3": {"Sc": 11.2, "Ni": 16.2, "Ir": 23.8, "Ga": 16.5}}, "structure": {"cell": {"a": 6.573, "b": 4.076, "c": 9.594}, "sites": [["Sc", "2a", 0, 0, 0], ["Sc", "2b", 0.5, 0, 0.1559], ["Ni", "2a", 0, 0, 0.2818], ["Ir", "2b", 0.5, 0, 0.8689], ["Ga", "4c", 0.1912, 0, 0.7114], ["Ga", "4c", 0.2907, 0, 0.4398]], "relaxed_in": "r²SCAN", "starting_structure": "a calculated one from the Open Quantum Materials Database"}, "ground_state": {"method": "r²SCAN", "program": "our DFT code", "energy_above_hull_meV_per_atom": 16, "magnetic_order": "none"}, "run_times": {"this_property": ["Our DFT code, r²SCAN single point with Bader charges (8 atoms, 800 k-points): 64 s on 4 vCPUs (AMD EPYC)."]}}